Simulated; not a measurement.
{"material": "amorphous SiO₂/largely crystalline HfO₂ with an oxide layer of 50% Al and 50% B", "family": "dipole layers between amorphous silica and largely crystalline hafnia", "design": {"dopant": "Al", "codopant": "B", "share": 50}, "added_cations_1e14_per_cm2": {"Al": 3.63, "B": 3.63}, "method": "Learned potentials made this structure. NEP89 quenched the two films, and PET-MAD relaxed them, and then, with every mass set to 25 u, melted the middle of the stack at 5000 K, held it at 3200 K for 4.5 ps, cooled it to 1400 K in 9 ps and then to 100 K, and relaxed it. r²SCAN at 500 eV (PAW, Γ point, dipole correction) then relaxed it for up to 12 steps, towards 0.12 eV/Å. Atoms tagged 0 stayed where the potentials put them, and those tagged 2 moved as one body. The undoped stacks' and crystalline oxides' values were calculated beforehand in the DFT code, with the same PAW files. A threshold shift is the vacuum step of a blank, which is the same stack with a layer of HfO₂, less this stack's.", "check_against_measurements": "This method missed its check: for six elements, differences between mean shifts were 0.32 V off, where 0.25 was allowed and predicting no change gives 0.44. That supports a large change's direction, and not its size. The other quantities are unchecked. Measured with Al alone, in other stacks: +40 mV for each 10¹⁴/cm² (Suarez-Segovia et al., IEEE Electron Device Letters), and +0.12 V for 0.56 nm of its oxide (Zheng et al., IEEE Transactions on Electron Devices, 2022). No measured shift was compared for B.", "limits": "There is no silicon channel, gate metal or fixed charge, and the layer was put at the interface by hand. The potentials have no explicit long-range electrostatics. PET-MAD's energies favour large dipoles more than r²SCAN's do, so it probably exaggerates differences between layers. The slab's free faces can set its gap. The melt's height is fixed by an assumed volume for each oxide, which the added thickness mostly repeats.", "note": "This is one small glass. Its step scatters from glass to glass by 0.6 to 1.2 V, depending on the layer, so only the mean of many is a prediction. A state's shares are as the DFT code divides it among the atoms, and another division would give other shares.", "zero_of_the_shifts": "The blank only adds HfO₂ to HfO₂, which should shift nothing, yet its vacuum step lies 0.26 ± 0.05 V from that of the stack with no layer, for an unknown cause. So the zero of these shifts is unsure by about that much, and those from the blank were mostly more negative than the measured ones.", "threshold_shift_of_all_cells_V": {"mean": 0.003, "standard_error": 0.094, "cells": 128, "mean_from_the_stack_with_no_layer": 0.268}, "r2SCAN": {"vacuum_step_hafnia_less_silica_eV": -1.647, "slab_gap_eV": 4.109, "highest_filled_state_shares": {"O": 0.95, "Si": 0.01, "Hf": 0.02, "Al": 0.01, "B": 0.01}, "lowest_empty_state_shares": {"O": 0.39, "Si": 0.0, "Hf": 0.61, "Al": 0.0, "B": 0.0}, "threshold_shift_V": 0.097, "largest_force_left_eV_per_angstrom": 0.079, "dopants": {"Al": {"effective_coordination_number": 3.8, "oxygen_bond_angstrom": 1.757, "share_of_its_oxygens_on_Si": 0.5, "share_of_its_oxygens_on_Hf": 0.57}, "B": {"effective_coordination_number": 2.96, "oxygen_bond_angstrom": 1.375, "share_of_its_oxygens_on_Si": 0.25, "share_of_its_oxygens_on_Hf": 0.75}}, "Si_O_Si_bridges": 43, "oxygens_on_one_Si": 10, "O_O_bonds": 0}, "structure_from_the_learned_potentials": {"cell_angstrom": [10.5, 10.5, 29.0], "elements": "O O Si O O O O O O O Si O O O Si Si O O Si Si O O Si Si O O Si O Si Si O Si Si Si Si Si O Si Si O Si O Si O O O O O Si O O O O O O Si O O O O O O O Si O O Si O O O O O Hf O O Hf O O O O O Hf Hf Hf O Hf O O O O Hf O O O Hf O O Hf Hf O O O O O O O Hf O O O Hf Hf Hf O O O O O O O O Hf O O O Hf Hf Hf O Hf O Hf O O Hf O O O O Hf Hf Hf O O Al O B O Al B Al O O O B O O O O O O Al O B", "tags": "01011101001011010000100101111100011100000000010100001111011111011111100021121221221111222221221111221121121221112112212122112112122221121122122111111111111111111111", "positions_angstrom": [[8.918, 8.432, 8.589], [3.262, 0.243, 12.541], [9.775, 1.052, 7.355], [7.902, 10.092, 10.339], [9.813, 8.409, 11.168], [5.674, 0.434, 11.292], [4.837, 8.443, 8.187], [3.777, 8.663, 17.715], [6.283, 1.078, 8.803], [0.777, 1.049, 6.768], [7.268, 6.312, 11.838], [5.702, 6.305, 5.759], [1.096, 10.093, 10.566], [4.876, 6.797, 10.167], [7.134, 6.383, 6.631], [5.998, 1.006, 15.046], [3.78, 4.45, 5.504], [2.109, 9.531, 5.643], [1.842, 8.138, 6.484], [5.511, 2.351, 8.157], [0.819, 7.804, 16.385], [2.535, 3.349, 7.457], [4.111, 5.93, 6.154], [8.284, 3.737, 10.756], [6.579, 3.515, 7.934], [1.666, 8.34, 12.554], [0.561, 1.042, 10.118], [3.163, 6.237, 11.935], [0.553, 9.202, 11.831], [8.553, 8.611, 10.169], [4.159, 5.885, 7.778], [8.142, 3.76, 7.657], [2.794, 3.078, 9.027], [10.144, 1.242, 12.95], [2.74, 4.673, 11.703], [0.056, 3.958, 13.174], [8.94, 2.442, 7.056], [2.239, 0.499, 6.341], [9.228, 8.556, 6.998], [8.087, 7.658, 6.229], [5.133, 6.892, 8.622], [8.111, 5.044, 6.631], [3.501, 2.99, 6.193], [4.367, 2.756, 9.226], [4.866, 2.257, 6.683], [10.169, 1.569, 11.355], [2.849, 6.98, 5.836], [7.181, 4.876, 11.097], [3.508, 9.333, 8.516], [3.264, 0.193, 7.622], [6.653, 6.576, 8.173], [2.259, 8.384, 8.054], [7.532, 7.486, 10.748], [1.321, 4.663, 12.495], [3.924, 3.815, 12.357], [4.276, 10.178, 11.453], [0.204, 7.961, 6.541], [2.537, 4.304, 10.107], [7.568, 2.263, 10.783], [8.167, 6.262, 13.159], [5.783, 6.523, 12.535], [3.729, 3.658, 15.206], [8.663, 4.085, 9.167], [6.898, 0.858, 10.311], [3.658, 9.835, 10.012], [9.371, 3.935, 11.999], [4.507, 7.033, 11.702], [1.796, 1.923, 9.582], [0.535, 2.443, 13.54], [9.102, 10.183, 6.746], [2.8, 1.732, 5.41], [9.939, 0.973, 8.975], [10.291, 7.995, 23.163], [5.175, 10.271, 19.855], [0.083, 9.765, 17.579], [6.79, 2.747, 23.165], [1.447, 5.097, 19.934], [1.543, 4.04, 23.537], [3.29, 1.272, 21.776], [3.087, 5.413, 17.877], [10.289, 9.246, 21.579], [3.29, 2.746, 23.163], [6.552, 4.362, 19.467], [10.38, 8.982, 19.549], [4.147, 3.226, 17.64], [7.117, 9.42, 19.425], [8.541, 1.601, 23.59], [3.29, 6.522, 21.778], [6.792, 6.522, 21.777], [8.539, 9.29, 23.537], [8.541, 5.409, 22.065], [9.239, 2.197, 18.583], [10.291, 6.524, 21.774], [1.539, 1.599, 23.588], [4.751, 5.008, 16.451], [5.942, 4.681, 14.696], [1.91, 1.579, 16.192], [3.143, 9.625, 19.394], [3.291, 7.996, 23.164], [5.04, 1.6, 23.589], [10.195, 4.55, 14.679], [8.794, 10.303, 20.016], [10.29, 1.273, 21.777], [3.398, 9.043, 14.977], [8.599, 7.913, 19.062], [5.041, 6.85, 23.589], [5.048, 8.583, 15.943], [6.79, 9.245, 21.581], [10.29, 3.997, 21.583], [6.389, 8.554, 17.74], [2.454, 7.225, 17.318], [0.506, 1.338, 17.44], [6.792, 7.994, 23.164], [1.34, 10.44, 19.94], [5.496, 1.933, 13.859], [5.036, 4.04, 23.538], [8.537, 4.042, 23.539], [3.323, 0.8, 18.428], [6.791, 1.272, 21.777], [6.992, 2.904, 18.142], [8.543, 6.849, 23.59], [5.04, 0.159, 22.064], [6.333, 5.519, 17.744], [5.029, 2.799, 19.903], [3.29, 3.996, 21.579], [3.204, 4.032, 19.394], [7.741, 7.117, 17.238], [1.539, 0.16, 22.062], [6.539, 7.199, 15.546], [5.04, 5.41, 22.065], [5.04, 9.29, 23.538], [8.539, 0.161, 22.064], [6.79, 3.995, 21.581], [10.219, 4.715, 17.18], [5.2, 1.49, 18.464], [1.538, 9.29, 23.535], [7.214, 0.688, 18.353], [8.495, 4.957, 19.819], [3.291, 9.244, 21.58], [10.291, 2.746, 23.165], [10.338, 4.126, 19.145], [1.54, 5.41, 22.065], [1.539, 6.849, 23.589], [4.851, 5.312, 19.979], [2.913, 9.219, 13.37], [0.116, 10.212, 13.06], [10.307, 8.652, 16.681], [4.368, 8.613, 12.155], [4.824, 3.522, 13.79], [8.651, 1.45, 15.132], [7.24, 5.891, 14.568], [7.405, 1.542, 15.679], [8.45, 5.569, 15.89], [1.334, 2.811, 18.744], [7.928, 1.908, 18.326], [4.918, 1.207, 16.318], [1.667, 8.005, 19.107], [6.056, 9.917, 14.859], [8.727, 1.334, 13.755], [3.955, 6.724, 15.933], [9.034, 8.382, 16.391], [3.454, 2.266, 16.236], [9.719, 1.498, 15.964], [9.678, 4.911, 15.909]]}, "structure_after_r2SCAN": {"cell_angstrom": [10.5, 10.5, 29.0], "elements": "O O Si O O O O O O O Si O O O Si Si O O Si Si O O Si Si O O Si O Si Si O Si Si Si Si Si O Si Si O Si O Si O O O O O Si O O O O O O Si O O O O O O O Si O O Si O O O O O Hf O O Hf O O O O O Hf Hf Hf O Hf O O O O Hf O O O Hf O O Hf Hf O O O O O O O Hf O O O Hf Hf Hf O O O O O O O O Hf O O O Hf Hf Hf O Hf O Hf O O Hf O O O O Hf Hf Hf O O Al O B O Al B Al O O O B O O O O O O Al O B", "tags": "01011101001011010000100101111100011100000000010100001111011111011111100021121221221111222221221111221121121221112112212122112112122221121122122111111111111111111111", "positions_angstrom": [[8.918, 8.432, 8.589], [3.202, 0.197, 12.545], [9.775, 1.052, 7.355], [7.88, 10.106, 10.32], [9.714, 8.417, 11.19], [5.637, 0.371, 11.282], [4.837, 8.443, 8.187], [3.561, 8.406, 17.512], [6.283, 1.078, 8.803], [0.777, 1.049, 6.768], [7.22, 6.301, 11.716], [5.702, 6.305, 5.759], [1.048, 10.053, 10.516], [4.826, 6.793, 10.16], [7.134, 6.383, 6.631], [5.796, 0.828, 14.808], [3.78, 4.45, 5.504], [2.109, 9.531, 5.643], [1.842, 8.138, 6.484], [5.511, 2.351, 8.157], [0.546, 7.714, 15.976], [2.535, 3.349, 7.457], [4.111, 5.93, 6.154], [8.207, 3.729, 10.715], [6.579, 3.515, 7.934], [1.581, 8.27, 12.461], [0.579, 1.031, 10.093], [3.133, 6.171, 11.945], [0.49, 9.19, 11.786], [8.504, 8.626, 10.143], [4.159, 5.885, 7.778], [8.142, 3.76, 7.657], [2.794, 3.078, 9.027], [10.105, 1.249, 12.901], [2.647, 4.651, 11.592], [-0.034, 3.984, 13.092], [8.94, 2.442, 7.056], [2.239, 0.499, 6.341], [9.228, 8.556, 6.998], [8.087, 7.658, 6.229], [5.133, 6.892, 8.622], [8.111, 5.044, 6.631], [3.501, 2.99, 6.193], [4.367, 2.756, 9.226], [4.866, 2.257, 6.683], [10.21, 1.599, 11.321], [2.849, 6.98, 5.836], [7.078, 4.867, 10.983], [3.508, 9.333, 8.516], [3.264, 0.193, 7.622], [6.653, 6.576, 8.173], [2.259, 8.384, 8.054], [7.454, 7.501, 10.664], [1.232, 4.641, 12.374], [3.8, 3.682, 12.122], [4.235, 10.131, 11.468], [0.204, 7.961, 6.541], [2.446, 4.361, 9.99], [7.51, 2.254, 10.787], [8.108, 6.192, 13.034], [5.758, 6.5, 12.491], [3.489, 3.448, 14.891], [8.663, 4.085, 9.167], [6.854, 0.846, 10.315], [3.625, 9.811, 10.021], [9.275, 3.933, 11.946], [4.449, 7.0, 11.691], [1.84, 1.893, 9.595], [0.408, 2.48, 13.545], [9.102, 10.183, 6.746], [2.8, 1.732, 5.41], [9.939, 0.973, 8.975], [9.937, 7.795, 22.841], [4.835, 10.086, 19.551], [-0.27, 9.577, 17.272], [6.437, 2.547, 22.844], [1.108, 4.938, 19.632], [1.19, 3.84, 23.216], [2.937, 1.072, 21.454], [2.752, 5.281, 17.513], [9.936, 9.046, 21.258], [2.937, 2.546, 22.842], [6.204, 4.175, 19.152], [10.046, 8.773, 19.217], [3.798, 3.048, 17.34], [6.791, 9.249, 19.128], [8.187, 1.401, 23.268], [2.937, 6.323, 21.456], [6.438, 6.322, 21.456], [8.186, 9.09, 23.216], [8.188, 5.21, 21.743], [8.919, 2.032, 18.33], [9.938, 6.324, 21.452], [1.186, 1.399, 23.266], [4.436, 4.829, 16.155], [5.706, 4.541, 14.448], [1.67, 1.314, 15.911], [2.812, 9.414, 19.085], [2.937, 7.796, 22.843], [4.687, 1.4, 23.267], [10.128, 4.652, 14.551], [8.469, 10.11, 19.703], [9.937, 1.073, 21.455], [3.076, 8.948, 14.974], [8.268, 7.71, 18.791], [4.688, 6.65, 23.268], [4.836, 8.411, 15.735], [6.436, 9.045, 21.259], [9.936, 3.797, 21.261], [6.121, 8.385, 17.446], [2.178, 7.11, 16.894], [0.326, 1.123, 17.23], [6.438, 7.795, 22.843], [0.982, 10.258, 19.602], [5.413, 1.812, 13.629], [4.683, 3.84, 23.216], [8.184, 3.842, 23.218], [2.98, 0.591, 18.117], [6.437, 1.073, 21.456], [6.669, 2.725, 17.835], [8.19, 6.649, 23.268], [4.687, -0.041, 21.743], [5.988, 5.338, 17.449], [4.684, 2.637, 19.596], [2.937, 3.796, 21.258], [2.85, 3.909, 19.056], [7.464, 6.893, 16.993], [1.186, -0.04, 21.74], [6.305, 7.055, 15.291], [4.687, 5.21, 21.744], [4.686, 9.09, 23.216], [8.186, -0.039, 21.743], [6.437, 3.795, 21.26], [9.93, 4.712, 17.01], [4.862, 1.309, 18.189], [1.185, 9.09, 23.214], [6.883, 0.521, 18.089], [8.141, 4.788, 19.52], [2.937, 9.044, 21.259], [9.937, 2.546, 22.844], [9.989, 3.944, 18.893], [1.186, 5.21, 21.744], [1.186, 6.65, 23.268], [4.51, 5.151, 19.659], [2.752, 9.182, 13.334], [0.157, 10.238, 13.024], [10.001, 8.48, 16.35], [4.28, 8.563, 12.169], [4.669, 3.354, 13.552], [8.474, 1.292, 14.947], [6.983, 5.773, 14.294], [7.219, 1.252, 15.473], [8.145, 5.35, 15.646], [1.038, 2.672, 18.448], [7.615, 1.736, 18.043], [4.679, 1.053, 16.043], [1.33, 7.837, 18.713], [5.755, 9.744, 14.566], [8.618, 1.251, 13.572], [3.728, 6.571, 15.586], [8.735, 8.132, 16.106], [3.178, 2.071, 15.92], [9.521, 1.388, 15.792], [9.444, 4.877, 15.717]]}, "run_times": ["melt and quench of 2 cells with the learned potential PET-MAD, 64 runs (164 atoms): 2,103 to 6,297 s each on 4 vCPUs (AMD EPYC, Intel Xeon).", "r²SCAN relaxation, 128 runs (164 atoms): 118 to 925 s each on 16 vCPUs (AMD EPYC, Intel Xeon).", "HSE06 single point, 4 runs (164 atoms): 369 to 558 s each on 16 vCPUs (AMD EPYC)."]}